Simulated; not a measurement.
{"formula": "TiCoSb", "space_group": "F-43m", "property": "point defect", "of": {"defect": "interstitial H"}, "method": {"name": "DD-RSH-CAM supercell at one k-point, with the atoms held where r²SCAN left them after a search in PBEsol, and corrected for its size", "program": "VASP 6.6.1, with our DFT code for the band gap and the permittivities, and pydefect 0.10.1 for the correction", "known_error": "Hydrogen's levels were 0.13 eV from measured ones on average in eight semiconductors."}, "notes": ["Charges from +1 to −1 were calculated, in a supercell of 48 atoms whose images lie 10.1 Å apart. There, at one mean-value k-point, away from Γ, VASP relaxed eleven defect structures with PBEsol, and then, with r²SCAN, the best at each charge that the defect held. A relaxation stops, often at its first step in the second functional, once it is predicted to gain under 4 meV more in the first or 8 meV in the second, and that gain is counted. One that runs out of steps may have up to 50 meV left. The size correction (after Kumagai and Oba) uses a static permittivity of 29.", "The remaining notes are on the crystal's structure and ground state.", "The gap in r²SCAN is typically 20 to 30% too narrow, by our tests."], "caution": "Some of these results are doubtful; see the notes after them.", "values": {"host_band_gap_eV": 0.99, "stable_charges": null, "transition_levels": null}, "structure": {"cell": {"a": 5.853}, "sites": [["Ti", "4a", 0, 0, 0], ["Co", "4c", 0.25, 0.25, 0.25], ["Sb", "4b", 0.5, 0.5, 0.5]], "relaxed_in": "r²SCAN", "starting_structure": "a calculated one from the Materials Project"}, "ground_state": {"method": "r²SCAN", "program": "our DFT code", "energy_above_hull_meV_per_atom": 0, "magnetic_order": "none"}, "notes_on_the_results": {"notes": ["VASP then ran DD-RSH-CAM on three of the defect's structures and on the perfect cell, with the atoms held. Those are the states that were stable in r²SCAN or might become so, and the hybrid hasn't tested any other charge. The valence-band top is the perfect cell's highest level, moved by r²SCAN's step from its k-point to the true top, and the gap of 1.0 eV is DD-RSH-CAM's by our DFT code. These values leave out spin–orbit coupling, which narrows the ground state's gap by 0.02 eV. DD-RSH-CAM's share of exact exchange falls from 100% at short range to 5% at long range, which is the inverse of the crystal's electronic permittivity, and is half way between at 0.3 Å. Where a band edge is made of d levels whose shell isn't full, DD-RSH-CAM's gap can be far too wide: by 1 to 3 eV in the monoxides from MnO to NiO (Liu et al., 2020, J. Phys.: Condens. Matter 32, 015502). In our tests it is 0.7 eV too wide in TiO₂, whose shell is empty, and in LiCoO₂, whose cobalt has no moment, it is 6.5 eV where HSE06 gives 4.2.", "The defect seems to be neutral at every Fermi level, with no level found in the gap. No positive state was found to be stable in the gap. No negative state was found to be stable in the gap.", "Counting from the valence-band top, the study from r²SCAN's energies, in HSE06's gap of 1.4 eV, has (+1/0) shallow, about 0.032 eV from the conduction-band bottom by a hydrogen-like model; (0/−1) at 1.39 eV. That puts (0/−1) 0.02 eV below HSE06's conduction-band bottom.", "At a charge of 0, with one unpaired electron, it has 1 Co at 1.53 Å.", "At a charge of 0 the host's own atoms have taken moments in the hybrid, which the runs without spin lack. That can make it far too stable, so these levels and energies can't be trusted.", "In our runs such a defect very seldom keeps an odd electron at every Fermi level, so another stable charge and its level may well have been missed. Only its likeliest places were calculated, so a lower one may have been missed. Only the nearest neighbours are listed, so longer bonds may be left out."]}, "run_times": {"this_property": ["Our DFT code, r²SCAN DFPT permittivity and Born charges with their ground state (3 atoms, 7×7×7 k-mesh, further k-points of its own for the field's response): 6 s on 4 vCPUs (Intel Xeon 6975P-C).", "Our DFT code, RPA@r²SCAN dielectric matrix at one q-point with its ground state (3 atoms, 2×2×2 k-mesh, 450 empty bands, 150 eV screening cutoff): 4 s on 4 vCPUs (AMD EPYC).", "Our DFT code, DD-RSH-CAM single point (3 atoms, 7×7×7 k-mesh): 20 s on 16 vCPUs (AMD EPYC).", "Our DFT code, DD-RSH-CAM's screened stand-in single point with band energies (3 atoms, 7×7×7 k-mesh, bands at 5 k-points): 39 s on 16 vCPUs (AMD EPYC).", "Our DFT code, r²SCAN single point (3 atoms, 6×6×6 k-mesh): 4 s on 4 vCPUs (Intel Xeon 6975P-C).", "Our DFT code, HSE06 single point with band energies (3 atoms, 7×7×7 k-mesh, bands at 5 k-points): 44 s on 16 vCPUs (AMD EPYC).", "Our DFT code, r²SCAN single point with band energies (3 atoms, 7×7×7 k-mesh, bands at 4 k-points): 5 s on 4 vCPUs (AMD EPYC).", "Our DFT code, r²SCAN DFPT Γ-point phonons, permittivity and Born charges with their ground state (3 atoms, 7×7×7 k-mesh, further k-points of its own for the field's response): 8 s on 4 vCPUs (AMD EPYC).", "pydefect, finite-size charge corrections, 13 runs: 2 to 3 s each on 4 vCPUs (AMD EPYC), summing to 33 s.", "Its runs, timed or not, include those on the perfect crystal, and the semilocal search for the defect's structures."]}}